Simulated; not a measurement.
{"material": "amorphous Zr₆₆Al₂₁Ta₁₃ oxide", "family": "amorphous high-κ oxides", "design": {"base": "Zr", "second": "Ta", "second_percent": 13, "third": "Al", "third_percent": 21, "fourth": null, "fourth_percent": 0, "nitrogen": 0}, "nominal_atomic_percent": {"Al": 7.09, "O": 66.22, "Ta": 4.39, "Zr": 22.3}, "method": "The learned potential PET-MAD-S 1.6 cooled 6 melts of about 102 atoms (starting temperature 3500 to 3900 K) at 76 to 86 K/ps, with its pressure corrected to DFT's, to 45% of their starting temperature, and then to 300 K in a few ps. r²SCAN+rVV10 then relaxed each glass's atoms and volume at 0 K. Springs kept the hot anions from pairing. So fast a quench leaves more disorder than a real glass has, and the composition may really crystallise or unmix. VASP then calculated the cells in r²SCAN+rVV10 at one k-point, without spin. A cell counts as relaxed if no force is over 0.15 eV/Å. A learned potential proposes how the ions follow a strain or a field, and directions in which it slides are pinned. That can leave one cell's modulus a fifth too high. The moduli are Voigt's averages, an upper bound. Neighbours are counted within 1.32 times the cation's usual distance to its three nearest anions, and their means are over the cations. The mean bond length averages each kind of bond's median. The formation energy is from the elements' crystals and molecules, whose runs had their own cutoff and k-meshes, with no correction. The electrons' responses are plain r²SCAN's. The spectrum is of independent electrons on a finer mesh, with the empty bands raised by HSE06's shift. Tauc's line is fitted where α is 30,000 to 200,000 per cm, and no gap is given where it ends well below the cells' lowest transitions. The index is at 633 nm, from ε∞ in a finite field, with that spectrum's dispersion.", "check_against_measurements": {"summary": "Against measurements on dense films and bulk glasses of oxides and oxynitrides, this method's mean error, and its root-mean-square error in a change, were: density 1% low and 5% (45 cases); Young's modulus 18% low and 21% (29 cases); index 1% high and 3% (34 cases); dielectric constant κ 3% low and 37% (76 cases); Tauc gap 13% low and 23% (31 cases, and 1 with no value). Over amorphous materials of all sorts, they were 1% high and 2% for 50 bond lengths, and 1% high and 13% for 53 coordination numbers. No formation energy or thermal conductivity was compared.", "properties": {"density": {"bar": "met", "least_change_taken_as_resolved": "12%"}, "Young's modulus": {"bar": "missed, with an error in a change of 21% (23% among films), against a bar of 11% and 64% for predicting no change", "least_change_taken_as_resolved": "26%"}, "refractive index": {"bar": "missed, with an error in a change of 4.1% among films, against a bar of 3.5% and 19% for predicting no change", "least_change_taken_as_resolved": "7%"}, "dielectric constant κ": {"bar": "missed, with an error in a change of 37% (45% among films), against a bar of 15% and 90% for predicting no change", "least_change_taken_as_resolved": "57%"}, "Tauc gap": {"bar": "missed, with an error in a change of 23%, against a bar of 9% and 39% for predicting no change", "least_change_taken_as_resolved": "26%"}, "mean bond length": {"bar": "missed, with an error in a change of 2.7% among films, against a bar of 2% and 22% for predicting no change", "least_change_taken_as_resolved": "4%"}, "mean coordination number": {"bar": "missed, with an error in a change of 13% (15% among films), against a bar of 10% and 69% for predicting no change", "least_change_taken_as_resolved": "17%"}}}, "known_limit": "In the comparison with measurements, five of nine films with much La or Zr had a calculated κ of 1.6 to 1.8 times the measured one, though two of LaLuO₃ had a third too little. So a rise in κ that comes from adding either may not be real.", "density_g_per_cm3": {"mean": 5.676, "standard_error": 0.055, "cells": 6}, "youngs_modulus_gpa": {"mean": 147.725, "standard_error": 4.72, "cells": 6}, "refractive_index": {"mean": 2.131, "standard_error": 0.012, "cells": 4}, "static_dielectric_constant": {"mean": 21.203, "standard_error": 1.02, "cells": 4}, "tauc_gap_ev": {"mean": 5.021, "standard_error": 0.029, "cells": 4}, "mean_coordination": {"mean": 6.16, "standard_error": 0.058, "cells": 6}, "mean_bond_length_angstrom": {"mean": 2.07, "standard_error": 0.005, "cells": 6}, "formation_energy_ev_per_atom": {"mean": -3.492, "standard_error": 0.005, "cells": 6}, "reuss_lower_bound_on_youngs_modulus_gpa": 134.212, "neighbours": {"Al": {"O": {"number": 4.884, "median_distance_angstrom": 1.83}}, "O": {"Al": {"number": 0.52, "median_distance_angstrom": 1.83}, "Ta": {"number": 0.403, "median_distance_angstrom": 1.99}, "Zr": {"number": 2.218, "median_distance_angstrom": 2.14}}, "Ta": {"O": {"number": 6.037, "median_distance_angstrom": 1.99}}, "Zr": {"O": {"number": 6.588, "median_distance_angstrom": 2.14}}}, "spectrum": {"note": "Near and below the gap it includes the defect states that so fast a quench leaves.", "photon_energy_ev": [4.0, 4.5, 5.0, 5.5, 6.0, 6.5, 7.0, 7.5, 8.0], "epsilon_2": [0.0, 0.002, 0.03, 0.467, 1.736, 3.301, 4.676, 5.239, 5.303]}, "notes_on_the_results": {"remarks": ["HSE06's highest filled and lowest empty levels at Γ, which may be a defect's, lie 4.98, 5.09, 4.93, 4.57 eV apart in the cells. It puts the six levels on each side of the gap 1.12 eV further apart, on average, than r²SCAN does.", "Tauc's line is fitted to the cells' mean r²SCAN spectrum of independent electrons, raised by that much, where α is 30,000 to 200,000 cm⁻¹. α first reaches 10,000 cm⁻¹ at 5.20 eV and 100,000 cm⁻¹ at 5.75 eV.", "The cells' own indices are 2.144, 2.094, 2.139, 2.146, and those cells' mean density is 5.691 g/cm³."]}, "run_times": ["melt and quench on the learned potential PET-MAD-S 1.6 (with VASP's single points, to correct its pressure), 6 runs (98 to 104 atoms): 5,876 to 8,435 s each on 4 vCPUs (AMD EPYC).", "r²SCAN+rVV10 relaxation in VASP, 6 runs (98 to 104 atoms): 246 to 1,014 s each on 16 vCPUs (AMD EPYC, Intel Xeon).", "r²SCAN response to a field in VASP, 4 runs (101 to 104 atoms): 754 to 1,542 s each on 16 vCPUs (AMD EPYC, Intel Xeon).", "r²SCAN+rVV10 force constants in VASP, 4 runs (101 to 104 atoms): 505 to 676 s each on 16 vCPUs (AMD EPYC, Intel Xeon).", "r²SCAN+rVV10 elastic constants in VASP, 6 runs (98 to 104 atoms): 793 to 1,121 s each on 16 vCPUs (AMD EPYC).", "HSE06 levels in VASP, 4 runs (101 to 104 atoms): 171 to 269 s each on 16 vCPUs (AMD EPYC, Intel Xeon).", "r²SCAN optical spectrum in VASP, 4 runs (101 to 104 atoms): 671 to 885 s each on 16 vCPUs (AMD EPYC, Intel Xeon)."]}